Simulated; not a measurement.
{"formula": "BaAg6F12", "space_group": "R-3m", "property": "refractive index and optical absorption", "method": {"name": "r²SCAN by independent particles, moved to HSE06's gap, without excitons, local fields, phonons or spin–orbit coupling", "program": "dft", "known_error": "We have no test on magnets, and in our tests on 54 other crystals with direct gaps over 1.2 eV, it missed the refractive index measured below the gap by 3% on average."}, "notes": ["In a magnet one shift for all transitions is crude, and those within an ion's own shell, which colour many such crystals, are missing.", "The onsets share the error of HSE06's gap. We have no test on such magnets, and in our tests on 44 magnetic insulators of 3d metals HSE06 missed the measured gap by 0.7 eV on average.", "Coordinates of k are in the reciprocal axes of the conventional cell.", "The remaining notes are on the crystal's structure and ground state.", "r²SCAN can choose the wrong magnetic order, or give one to a crystal that really has none."], "caution": "Some of these results are doubtful; see the notes after them.", "values": {"refractive_index_at_long_wavelengths": 4.42, "electronic_permittivity": 23.2, "refractive_index_at_589_nm": 1.08, "refractive_index_at_589_nm_by_polarisation": {"across c": 0.77, "along c": 1.71}, "birefringence_at_long_wavelengths": 4.35, "birefringence_at_589_nm": 0.934, "abbe_number": null, "onset_of_direct_absorption_at_1_per_μm_eV": 0.55, "onset_above_band_gap_eV": 0.04, "onset_of_direct_absorption_at_10_per_μm_eV": 0.59, "direct_absorption_at_589_nm_per_μm": 26, "efficiency_of_an_ideal_solar_cell_0.5_μm_thick_by_direct_absorption_percent": 14.9}, "structure": {"cell": {"a": 11.187, "c": 7.666}, "sites": [["Ag", "18h", 0.1249, 0.8751, 0.6556], ["Ba", "3a", 0, 0, 0], ["F", "18f", 0.2468, 0, 0], ["F", "18h", 0.0824, 0.9176, 0.3244]], "relaxed_in": "r²SCAN", "starting_structure": "a calculated one from the Alexandria database"}, "ground_state": {"method": "r²SCAN", "program": "dft", "energy_above_hull_meV_per_atom": 16, "magnetic_order": "antiferromagnetic"}, "notes_on_the_results": {"notes": ["Every transition is moved up by 0.22 eV, which makes the least direct gap 0.55 eV, as in HSE06. The band gap in HSE06 is 0.51 eV, and without phonons nothing is absorbed between the two.", "The transition across r²SCAN's least direct gap, at a point near k = (0.04, 0.04, 0), is weak: its Kane energy 2|p|²/m is 0.08 eV, as a mean over polarisations (0.12 across c and 0.00 along c). No transition at that point up to 3.0 eV higher has a mean Kane energy of 1 eV. But absorption is strong just above that gap, so the transition across the least direct gap doesn't describe the edge.", "Some polarisation reaches 1 per μm at 0.55 eV, and at 2.13 eV all of them do, a spread of 1.58 eV. By axis, it is first reached at 0.55 eV across c and 2.13 eV along c.", "Up to 8 eV, the mean ε₂, smoothed, has a peak of 52 at 0.7 eV.", "Light of 589 nm lies above the direct gap, so the index there is the real part of a complex one, which we haven't tested and which can change fast with the wavelength. The mean index rises by 0.0133 from 656 to 486 nm, for an Abbe number of 7.1, which doesn't count, since the crystal absorbs at or near those wavelengths.", "The mean indices, the absorption, its onsets and the efficiency are from n and k averaged over the three principal polarisations, whose permittivities are the eigenvalues of the complex tensor. The electronic permittivity is the mean of those eigenvalues in the static limit, and so needn't be the mean index squared. At 589 nm the three polarisations have indices of 0.77, 0.77 and 1.71, and coefficients 4πk/λ of 40, 38 and 0.87 per μm. Where the polarisations differ much, a real film or powder can be far from their mean, depending on its grains' size and orientation. Strong transitions at lower photon energies push at least one polarisation's ε₁ near or below zero there. Local fields and those transitions' lifetimes would move and weaken that resonance, so the values at this wavelength are only rough.", "Sunlight (AM1.5G) offers 66.5 mA/cm² above the band gap of 0.51 eV, of which a film 500 nm thick on a mirror, with no reflection at its front, absorbs 64.8. With only the radiative loss of a perfect absorber with that gap, a film's efficiency would be 14.9%.", "The order of its spins splits polarisations that the given structure makes alike, so the spread of the onsets is unsure, and the birefringence may owe something to that order.", "Where absorption is strong near so narrow a direct gap, a small error in that gap changes the index greatly, even at long wavelengths. So the index, the permittivity and any birefringence may be far off.", "The remaining notes are on the crystal's structure and ground state.", "In r²SCAN, a gap as narrow as this crystal's is often half the real one, or less."]}, "run_times": {"this_property": ["HSE06 single point with band energies, 2 runs (19 atoms, 3×3×3 k-mesh, spin-polarised): 1.7 min (bands at 6 k-points) and 2.1 min (bands at 12 k-points) on 16 vCPUs (AMD EPYC).", "PBEsol+U single point, 2 runs (19 atoms, 3×3×3 k-mesh, spin-polarised): 22 to 24 s each on 4 vCPUs (AMD EPYC).", "PBEsol+U search for the lowest filling of the orbitals (19 atoms, 3×3×3 k-mesh, spin-polarised, light settings): 40 s on 4 vCPUs (AMD EPYC).", "HSE06 single point with band energies (19 atoms, 3×3×3 k-mesh, bands at 12 k-points, spin-polarised): 9.4 min on 16 vCPUs (AMD EPYC).", "r²SCAN single point with independent-particle optics, 2 runs (19 atoms, 175 k-points, spin-polarised): 1.8 min (1 k-point for the optics, 28 empty bands) and 17 min (64 empty bands) on 16 vCPUs (AMD EPYC).", "Together these used 8.5 vCPU-hours."]}}